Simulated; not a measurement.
{"material": "amorphous Sn₇₂Mg₂₈ oxide", "family": "amorphous oxide semiconductors", "design": {"base": "Sn", "second": "Mg", "second_percent": 28, "third": null, "third_percent": 0, "fourth": null, "fourth_percent": 0}, "nominal_atomic_percent": {"Mg": 10.29, "O": 63.24, "Sn": 26.47}, "method": "One cell of this glass, which learned potentials quenched from the melt and DFT then relaxed. One cell's values scatter about the glass's. Springs kept the hot anions from pairing. So fast a quench leaves more disorder than a real glass has, and the composition may really crystallise or unmix. VASP then calculated the cells in r²SCAN+rVV10 at one k-point, without spin. A cell counts as relaxed if no force is over 0.15 eV/Å. A learned potential proposes how the ions follow a strain or a field, and directions in which it slides are pinned. That can leave one cell's modulus a fifth too high. The moduli are Voigt's averages, an upper bound. Neighbours are counted within 1.32 times the cation's usual distance to its three nearest anions, and their means are over the cations. The mean bond length averages each kind of bond's median. The formation energy is from the elements' crystals and molecules, whose runs had their own cutoff and k-meshes, with no correction. The electrons' responses are plain r²SCAN's. ε∞ is from our DFT code, by perturbation theory on a 3×3×3 mesh, with the cells as VASP had relaxed them. The ions' part of κ is VASP's, with Born charges from a finite field at one k-point. The spectrum is VASP's, of independent electrons on a 3×3×3 mesh, with the empty bands raised by HSE06's shift. Tauc's line is fitted where α is 30,000 to 200,000 per cm, and no gap is given where it ends well below the cells' lowest transitions. The index is at 633 nm, from our DFT code's ε∞, with that spectrum's dispersion.", "check_against_measurements": {"summary": "Against measurements on dense films and bulk glasses of oxides and oxynitrides, this method's mean error, and its root-mean-square error in a change, were: density 1% low and 5% (45 cases); Young's modulus 18% low and 21% (29 cases); index 1% high and 3% (34 cases); dielectric constant κ 3% low and 37% (76 cases); Tauc gap 13% low and 23% (31 cases, and 1 with no value). Over amorphous materials of all sorts, they were 1% high and 2% for 50 bond lengths, and 1% high and 13% for 53 coordination numbers. No formation energy or thermal conductivity was compared. Those cases had ε∞ from VASP's finite field at one k-point, so the index and κ with our DFT code's ε∞ haven't been compared with measurements.", "properties": {"density": {"bar": "met", "least_change_taken_as_resolved": "12%"}, "Young's modulus": {"bar": "missed, with an error in a change of 21% (23% among films), against a bar of 11% and 64% for predicting no change", "least_change_taken_as_resolved": "26%"}, "refractive index": {"bar": "missed, with an error in a change of 4.1% among films, against a bar of 3.5% and 19% for predicting no change", "least_change_taken_as_resolved": "7%"}, "dielectric constant κ": {"bar": "missed, with an error in a change of 37% (45% among films), against a bar of 15% and 90% for predicting no change", "least_change_taken_as_resolved": "57%"}, "mean bond length": {"bar": "missed, with an error in a change of 2.7% among films, against a bar of 2% and 22% for predicting no change", "least_change_taken_as_resolved": "4%"}, "mean coordination number": {"bar": "missed, with an error in a change of 13% (15% among films), against a bar of 10% and 69% for predicting no change", "least_change_taken_as_resolved": "17%"}}}, "atoms_in_the_cell": {"Mg": 10, "O": 62, "Sn": 26}, "density_g_per_cm3": 5.76, "youngs_modulus_gpa": 135.963, "mean_coordination": 5.583, "mean_bond_length_angstrom": 2.062, "formation_energy_ev_per_atom": -2.01, "static_dielectric_constant": 11.647, "refractive_index": 2.015, "tauc_gap_ev": 2.632, "bulk_modulus_gpa": 113.733, "shear_modulus_gpa": 52.263, "electronic_dielectric_constant": 3.891, "hse06_gap_between_levels_at_gamma_ev": 2.394, "failures": [], "structure_from_the_learned_potential": {"cubic_cell_side_angstrom": 10.781, "positions_angstrom": {"Mg": [[5.681, 0.91, 2.612], [1.132, 0.814, 3.809], [9.932, 9.135, 6.551], [7.468, 4.252, 7.854], [2.325, 8.682, 5.96], [3.117, 3.359, 1.914], [9.404, 2.142, 8.776], [7.94, 6.882, 5.405], [4.044, 5.18, 9.657], [5.243, 3.349, 4.624]], "O": [[9.456, 5.579, 5.262], [4.356, 7.06, 9.274], [6.22, 8.884, 8.233], [0.618, 7.596, 6.465], [6.791, 6.709, 7.107], [4.986, 6.593, 5.096], [3.098, 6.383, 6.95], [0.662, 2.099, 5.442], [4.38, 9.729, 10.73], [1.9, 5.526, 9.755], [0.222, 7.216, 2.548], [9.958, 6.401, 0.07], [4.429, 1.728, 1.235], [6.397, 3.05, 6.355], [0.567, 10.134, 7.464], [2.214, 10.626, 5.291], [7.379, 0.966, 3.851], [9.483, 8.135, 4.881], [8.973, 10.647, 5.667], [9.69, 1.476, 1.926], [6.022, 0.373, 6.492], [4.602, 1.555, 4.116], [10.46, 3.534, 10.314], [10.252, 9.363, 0.53], [2.164, 7.915, 0.822], [4.487, 4.279, 0.621], [0.585, 4.601, 7.599], [9.817, 0.623, 9.915], [5.371, 1.63, 9.137], [2.286, 7.338, 4.396], [4.358, 9.075, 5.392], [8.101, 0.938, 7.899], [2.155, 10.504, 2.184], [3.255, 3.597, 8.77], [1.958, 10.322, 9.952], [4.02, 4.607, 3.316], [1.624, 2.347, 2.788], [1.138, 7.954, 9.184], [8.41, 5.653, 8.876], [7.904, 9.658, 1.991], [3.92, 3.921, 5.933], [3.47, 1.339, 7.091], [10.563, 10.097, 3.392], [9.016, 3.179, 7.092], [6.966, 4.719, 0.712], [7.944, 3.139, 9.722], [9.382, 4.075, 1.865], [7.081, 10.364, 10.401], [5.246, 9.739, 2.531], [7.09, 8.385, 4.406], [6.607, 3.932, 3.324], [7.082, 1.804, 1.27], [1.174, 4.958, 4.847], [1.908, 2.291, 0.161], [7.043, 7.509, 10.712], [5.406, 7.156, 2.107], [9.216, 8.706, 8.378], [9.01, 2.808, 4.603], [3.408, 8.976, 7.696], [5.686, 4.264, 8.825], [1.543, 4.628, 1.562], [0.618, 1.967, 8.31]], "Sn": [[4.263, 0.291, 5.542], [8.174, 2.706, 2.81], [0.223, 6.775, 4.555], [4.675, 2.973, 7.562], [2.998, 0.561, 0.573], [4.87, 7.569, 7.238], [8.821, 4.793, 10.684], [3.164, 5.537, 5.001], [1.396, 3.491, 9.268], [10.411, 3.83, 5.789], [0.319, 2.961, 1.469], [1.3, 6.408, 7.921], [7.891, 1.585, 5.961], [6.476, 0.055, 8.481], [6.08, 2.991, 10.567], [10.779, 9.713, 9.367], [1.469, 1.005, 6.853], [6.111, 8.96, 0.849], [8.56, 9.782, 3.926], [0.799, 9.074, 1.996], [5.219, 8.185, 3.843], [0.981, 6.286, 0.742], [8.725, 0.181, 0.703], [5.582, 5.171, 2.09], [3.065, 8.579, 9.693], [7.691, 7.505, 8.851]]}}, "structure_relaxed_by_dft": {"cubic_cell_side_angstrom": 10.76, "positions_angstrom": {"Mg": [[5.677, 0.912, 2.608], [1.122, 0.817, 3.802], [9.901, 9.115, 6.545], [7.449, 4.236, 7.836], [2.319, 8.667, 5.949], [3.111, 3.36, 1.919], [9.388, 2.136, 8.764], [7.903, 6.857, 5.383], [4.042, 5.173, 9.644], [5.231, 3.358, 4.62]], "O": [[9.42, 5.557, 5.238], [4.347, 7.047, 9.248], [6.212, 8.864, 8.203], [0.608, 7.577, 6.444], [6.764, 6.679, 7.084], [4.975, 6.57, 5.073], [3.083, 6.391, 6.921], [0.672, 2.101, 5.433], [4.388, 9.716, 10.704], [1.895, 5.514, 9.74], [0.215, 7.191, 2.539], [9.936, 6.39, 0.065], [4.444, 1.737, 1.219], [6.383, 3.045, 6.34], [0.562, 10.108, 7.444], [2.208, 10.601, 5.273], [7.365, 0.956, 3.841], [9.445, 8.113, 4.875], [8.952, 10.624, 5.661], [9.688, 1.465, 1.93], [6.006, 0.369, 6.476], [4.594, 1.564, 4.102], [10.432, 3.525, 10.294], [10.253, 9.35, 0.541], [2.184, 7.896, 0.826], [4.471, 4.273, 0.624], [0.581, 4.593, 7.579], [9.801, 0.623, 9.897], [5.344, 1.615, 9.12], [2.276, 7.34, 4.369], [4.35, 9.054, 5.392], [8.082, 0.936, 7.888], [2.16, 10.498, 2.176], [3.245, 3.596, 8.751], [1.96, 10.318, 9.922], [4.012, 4.603, 3.308], [1.623, 2.352, 2.795], [1.138, 7.937, 9.174], [8.402, 5.637, 8.85], [7.891, 9.622, 1.986], [3.901, 3.917, 5.924], [3.461, 1.329, 7.082], [10.546, 10.067, 3.397], [8.999, 3.169, 7.086], [6.952, 4.71, 0.716], [7.921, 3.123, 9.708], [9.367, 4.071, 1.871], [7.078, 10.337, 10.38], [5.226, 9.727, 2.525], [7.056, 8.374, 4.399], [6.595, 3.922, 3.316], [7.084, 1.792, 1.268], [1.166, 4.95, 4.836], [1.908, 2.286, 0.161], [7.029, 7.485, 10.685], [5.408, 7.144, 2.099], [9.202, 8.682, 8.37], [8.999, 2.794, 4.599], [3.404, 8.975, 7.684], [5.672, 4.253, 8.81], [1.536, 4.626, 1.571], [0.617, 1.961, 8.295]], "Sn": [[4.249, 0.293, 5.522], [8.167, 2.7, 2.808], [0.207, 6.759, 4.539], [4.66, 2.965, 7.547], [3.006, 0.567, 0.562], [4.86, 7.561, 7.217], [8.798, 4.784, 10.665], [3.147, 5.529, 4.98], [1.39, 3.486, 9.252], [10.386, 3.822, 5.781], [0.322, 2.955, 1.466], [1.296, 6.398, 7.906], [7.867, 1.576, 5.947], [6.457, 0.051, 8.467], [6.055, 2.97, 10.553], [0.006, 9.696, 9.351], [1.467, 0.997, 6.84], [6.114, 8.941, 0.853], [8.537, 9.758, 3.92], [0.818, 9.052, 2.007], [5.189, 8.171, 3.829], [0.981, 6.279, 0.739], [8.716, 0.179, 0.708], [5.571, 5.165, 2.083], [3.066, 8.571, 9.674], [7.676, 7.484, 8.824]]}}, "run_times": ["r²SCAN response to a field in our DFT code, 4 runs (98 atoms): 24 to 28 s each on one H100."]}